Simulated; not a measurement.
{"formula": "Ca(OH)2", "space_group": "P-3m1", "property": "relaxed structure and ground state", "method": {"name": "r²SCAN", "program": "ABINIT 10.8.3", "in_general": "The crystal is relaxed with density functional theory in ABINIT, a plane-wave PAW code, using r²SCAN, a meta-GGA functional, with spin. DFT starts from a learned potential's guess (PET-MAD or PET-OMat) where that lies near the starting structure, and from the starting structure too where the guess goes far. A few collinear magnetic orders are tried wherever a moment survives, and the relaxation keeps the starting symmetry unless such an order lowers it. All this is at 0 K, for perfectly ordered crystals, without zero-point energy, spin–orbit coupling, a Hubbard U or long-range dispersion forces. ABINIT's PAW files are the JTH set, which was made with PBE.", "caveats": ["With this program's PAW files, the formation energies of some oxides, nitrides and fluorides lay 0.04 to 0.07 eV per atom from another program's in tests."]}, "values": {"volume_Å3_per_atom": 10.76, "density_g_per_cm3": 2.29, "formation_energy_eV_per_atom": -2.01, "band_gap_eV": 4.9, "least_direct_gap_eV": 4.9, "magnetic_order": "none"}, "structure": {"cell": {"a": 3.582, "c": 4.839}, "sites": [["Ca", "1a", 0, 0, 0], ["O", "2d", "1/3", "2/3", 0.2363], ["H", "2d", "1/3", "2/3", 0.4356]], "relaxed_in": "r²SCAN", "starting_structure": "a measured one from the Crystallography Open Database", "before_relaxation": {"space_group": "P-3m1", "cell": {"a": 3.589, "c": 4.911}, "sites": [["Ca", "1a", 0, 0, 0], ["O", "2d", "1/3", "2/3", 0.2341], ["H", "2d", "1/3", "2/3", 0.4285]]}}, "measured": ["Measured at an unlisted temperature: a = 3.589 Å and c = 4.911 Å (Acta Crystallographica B 49, 812, 1993; COD 1001769). The relaxed volume is 1.9% smaller. In the measured cell, the relaxed fractional coordinates put every atom within 0.04 Å of its measured place."], "notes_on_the_results": {"notes": ["Relaxed Ca(OH)₂: space group P-3m1, 5 atoms in the primitive cell, 10.76 Å³ per atom, 2.29 g/cm³", "Neighbours: Ca has 6 O at 2.36 Å [CaO₆ octahedron, angles 81 to 99°]. O has 1 H at 0.96 Å and 3 Ca at 2.36 Å. H has 1 O at 0.96 Å, and faces 3 O at 2.61 Å (O–H···O 128°). The shortest Ca–Ca distance is 3.58 Å.", "The strongest bonds, judged by their lengths, form layers, and the shortest contact between those is H–H at 2.16 Å. Between atoms other than H it is O–O at 3.28 Å.", "Formation energy: −2.010 eV per atom, from fcc Ca (space group Fm-3m), O₂ molecules and H₂ molecules.", "Magnetism: no moments survive from a start with parallel spins.", "Band gap (r²SCAN): 4.90 eV, direct, at Γ."]}, "run_times": {"this_calculation": ["ABINIT, r²SCAN single point (5 atoms, 100 k-points, spin-polarised, light settings): 50 s on 16 vCPUs (AMD EPYC).", "The learned potential PET-OMat, finite-difference Hessian to precondition DFT's relaxation, 2 runs (5 atoms): 9 s each on 4 vCPUs.", "ABINIT, r²SCAN relaxation, 2 runs (5 atoms, 3 steps): 1.8 min (100 k-points) and 3.0 min (450 k-points) on 16 vCPUs (AMD EPYC).", "ABINIT, r²SCAN single point with band energies (5 atoms, 240 k-points, bands at 134 k-points): 55 s on 16 vCPUs (AMD EPYC).", "Together these used 1.8 vCPU-hours."]}}